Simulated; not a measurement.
{"film": "amorphous In–Ga oxide (In:Ga = 1:2)", "defect": "one added H", "method": "Plane-wave PAW DFT in VASP 6.6.1, with the potentials In_d, Ga_d_GW, Zn, O and H, at 450 eV, in a periodic amorphous cell of about 72 metal atoms, made self-consistent at the one k-point (¼, ¼, ¼). Each run begins with a rough one in PBEsol, which in a charged cell gives a BRMIX warning, as it starts from neutral atoms. Every run is a single point at a structure that r²SCAN relaxed in our DFT code, in a cell that a learned potential had quenched. A defect's structure is a minimum from a search about one site. It needn't be the lowest there, nor its charge the stable one. The cell has one defect for about 100 O, and a uniform background cancels any charge. Its O are matched to the perfect film's by the least movement, which also names any vacant site, and a distance from the defect is from the nearest of that site and its H. r²SCAN and LAK are meta-GGAs, and HSE06 is a screened hybrid. A shift is a core electron's binding energy, as XPS sees it, less its element's mean in the perfect cell. An initial-state shift has no hole, and is that of the depth of r²SCAN's 1s level, for the metals too. A shift with the hole comes from the cost in total energy of taking an electron from one atom's O 1s, In 3d, Ga 2p or Zn 2p shell and out of the cell, while the valence electrons relax, without spin, and the atoms and the other core electrons are held. That cost less the 1s level's depth is set against its mean over eight O, or two atoms of that metal, drawn at random from the perfect cell, and the difference is added to the initial-state shift. A defect's cell is aligned with the perfect one on the levels of the half of the atoms that lie furthest from the defect. The atoms described are any hydroxyl's O, the nearest metal to any H on metal and, where electrons are trapped, the nearby metal or pair of metals whose spheres gain most s electrons in r²SCAN. Beside an H, those must also match the metals that hold the electrons in our DFT code. If that leaves no O or no metal, the most changed one is added, which is that within 4 Å whose 1s level the defect moves most, up or down. In, Ga and Zn count as bonded to O within 2.65, 2.35 and 2.5 Å, and to H within 2.45, 2.2 and 2.25, and H to O within 1.3.", "film's_making": "The film is modelled by 8 cubic, periodic and stoichiometric cells of 180 atoms, with no surface and no hydrogen of their own. A learned potential cooled each from a melt, at 10 K/ps from 1,900 to 700 K, at no pressure. r²SCAN relaxed the cells to zero pressure, though a cube keeps a shear stress of about 1 GPa, and aged them: it put a vacancy (neutral, and +2) or a proton at each O, or a hydride beside each metal atom, relaxed, undid that and relaxed again, and kept any form that was over 0.04 eV lower with no O–O or metal–metal bond. A wider search can still find lower ones. A sputtered or ALD film isn't made so, and its structure may differ.", "known_errors": "An initial-state shift can have the wrong sign beside a defect: in our first 450 or so defects, r²SCAN's hole added 0.4 to 1.0 eV at a hydroxyl, and took 0.3 to 1.0 eV from a metal with trapped electrons, 0.2 ± 0.1 from a hydride's metal and 0.1 ± 0.2 from an O beside a vacancy. Beside a charged defect that was alone, with no free carriers, the shifts would be roughly 0.2 eV higher for each positive charge and lower for each negative one, which can be 100% of them, and that isn't added. The few drawn atoms leave the zero of the shifts with a hole unsure by about 0.04 eV, or 8% of a shift of 0.5 eV. In five defects' cells, a cutoff of 600 eV or four k-points moved r²SCAN's shifts by at most 0.01 eV, or 2% of their mean size. Between gases, such shifts were within about 5% of those of PySCF with all electrons, though each metal had only two or three gases. No larger cell was tried, and no second code has repeated a film.", "lab_check": "Against hydroxyls' measured O 1s shifts in eight crystalline hydroxides and oxyhydroxides, r²SCAN's were 14% (0.16 eV) off on average, mostly too small, which passes our bar of 25%. LAK's and HSE06's were 12% off. In amorphous InGaZnO₄, ZnGa₂O₄ and ZnAl₂O₄, seven separations of O 1s from a metal's line, less the same in that metal's own oxide, were 92% (0.23 eV) off in r²SCAN, which misses that bar, though the sources themselves scatter by 0.1 to 0.3 eV. The shifts of metal–metal bonds in GaSe and InSe had the right sign and were 33% too small, but are too few for a test. No shift at a vacancy or a hydride was checked.", "series": "XPS shifts: added H atoms in amorphous In–Ga oxide (In:Ga = 1:2)", "cell": {"name": "cell 4, site 93", "atoms_with_no_defect": "In24 Ga48 O108", "side_Å": 13.1, "film's_density_g/cm³": 5.82}, "charge": "−1", "hydrogen_is": "H on metal", "atoms_within_4_Å_of_the_defect_or_described_below,_by_their_numbers_in_this_cell,_xyz_in_Å": "H 180: 0.00 0.00 0.00; In 6: -0.32 0.31 1.81; In 19: -0.09 1.73 -0.94; O 135: 1.86 1.79 0.09; O 146: 1.46 -1.87 -1.01; O 118: -1.56 1.85 0.97; O 170: -1.08 -1.63 1.94; O 113: -2.07 1.30 -1.66; O 110: -1.70 -2.22 -1.14; O 151: 1.17 1.29 -2.60; Ga 59: -2.31 -2.07 0.63; O 93: 1.66 0.60 2.64; Ga 43: 2.91 0.70 1.16; In 4: 0.19 -2.58 -2.41; O 165: -0.70 -0.90 -3.35; O 142: 2.94 -1.19 1.61; O 139: -3.52 -0.63 0.53; In 9: -2.60 -0.73 -2.43; Ga 67: 3.19 -1.50 -1.15; In 0: -3.48 1.49 -0.01; O 156: 3.86 0.19 -0.50; O 111: -0.53 1.08 3.75; O 147: 0.49 3.80 -0.93", "about_this_form": ["This form came from a search for H on metal, which usually isn't the lowest at this charge: in r²SCAN a hydroxyl beside a metal–metal bond is often lower.", "The film doesn't go back once this defect is undone, so its changes include a lasting rearrangement."], "atoms": [{"line": "O 1s of atom 113", "is": "the most changed O within 4 Å", "neighbours_(and_how_many_O_each_metal_has)": "Ga at 2.09 Å (5 O), In at 2.15 Å (5 O), In at 2.18 Å (6 O), In at 2.23 Å (6 O)", "from_the_defect_Å": 2.95, "in_the_perfect_film": "Ga at 2.10 Å (5 O), In at 2.20 Å (6 O), In at 2.23 Å (6 O), In at 2.28 Å (6 O)", "moved_from_there_Å": 0.17, "initial-state_shift_in_r²SCAN_eV": 0.37, "of_which_the_change_from_the_perfect_film_eV": 0.37, "shift_with_the_hole_eV": {"r²SCAN": 0.03, "LAK": 0.02, "HSE06": 0.04}}, {"line": "In 3d of atom 6", "is": "the nearest metal to an H on metal", "neighbours": "O at 2.10, 2.10, 2.14 and 2.16 Å; H at 1.86 Å; nearest metal In at 3.10 Å", "from_the_defect_Å": 1.86, "in_the_perfect_film": "O at 2.05, 2.11, 2.15, 2.20 and 2.22 Å; nearest metal Ga at 3.04 Å", "moved_from_there_Å": 0.51, "initial-state_shift_in_r²SCAN_eV": 0.38, "of_which_the_change_from_the_perfect_film_eV": 0.16, "shift_with_the_hole_eV": {"r²SCAN": 0.25, "LAK": 0.24, "HSE06": 0.26}}], "other_atoms_within_4_Å": {"columns": "the atom (and its neighbours), its distance from the defect in Å, its initial-state shift in r²SCAN, and the change in that from the perfect film, in eV", "rows": ["In 19 (5 O and 1 H, was 6 O) 1.97 0.29 0.22", "O 135 (InGa2) 2.58 -0.31 -0.21", "O 146 (InGa) 2.58 -0.95 0.01", "O 118 (In3Ga, was In2Ga) 2.60 0.15 0.36", "O 170 (In2Ga) 2.76 0.26 0.08", "O 110 (In2Ga2) 3.02 -0.22 0.13", "O 151 (In2Ga) 3.13 -0.01 0.04", "Ga 59 (4 O) 3.16 0.01 0.17", "O 93 (InGa3) 3.18 0.20 0.27", "Ga 43 (5 O) 3.21 -0.06 0.06", "In 4 (5 O) 3.53 -0.08 0.14", "O 165 (In2Ga) 3.54 -0.20 0.04", "O 142 (Ga3) 3.56 -0.40 0.02", "O 139 (InGa2) 3.61 0.27 0.08", "In 9 (6 O) 3.63 0.10 0.09", "Ga 67 (4 O) 3.71 -0.04 0.02", "In 0 (6 O) 3.79 0.21 0.17", "O 156 (In2Ga2) 3.89 0.31 -0.03", "O 111 (InGa2) 3.94 0.22 0.07", "O 147 (In2Ga) 3.94 -0.08 0.01"]}, "initial-state_shifts_in_r²SCAN_of_the_cell's_108_O": {"mean_change_from_the_perfect_film_of_the_14_within_4_Å_eV": 0.09, "greatest_eV": {"here": 1.06, "at_the_same_sites_in_the_perfect_film": 0.87}, "number_over_+0.8_eV": {"here": 5, "at_the_same_sites_in_the_perfect_film": 2}}, "rough_addition_to_the_shifts_beside_the_defect_if_it_were_alone,_with_no_background_or_free_carriers,_as_a_point_charge_in_the_film's_calculated_static_permittivity_eV": -0.2, "mean_seconds_for_one_hole_on_16_vCPUs,_with_the_last_two_starting_from_r²SCAN's_orbitals": {"the start in PBEsol": 295, "r²SCAN": 427, "LAK": 479, "HSE06": 2862}, "run_times": ["r²SCAN ground state, with core levels and field gradients, in VASP, 2 runs (180 to 181 atoms): 738 to 856 s each on 16 vCPUs (AMD EPYC).", "single points with a core hole in r²SCAN, then LAK, then HSE06, in VASP, 2 runs (181 atoms): 3,299 to 4,831 s each on 16 vCPUs (AMD EPYC).", "LAK ground state, with core levels and field gradients, in VASP (181 atoms): 838 s on 16 vCPUs (Intel Xeon).", "HSE06 ground state, with core levels and field gradients, in VASP (181 atoms): 3,372 s on 16 vCPUs (AMD EPYC)."]}